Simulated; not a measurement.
{"formula": "CsCu2I3", "space_group": "Cmcm", "property": "relaxed structure and ground state", "method": {"name": "BEEF-vdW", "program": "VASP 6.6.1", "in_general": "The crystal is relaxed with density functional theory in VASP, a plane-wave PAW code, using BEEF-vdW, a nonlocal van der Waals functional that was trained on molecules, solids and surfaces, with spin. DFT starts from a learned potential's guess (PET-MAD or PET-OMat) where that lies near the starting structure, and from the starting structure too where the guess goes far. A few collinear magnetic orders are tried wherever a moment survives, and the relaxation keeps the starting symmetry unless such an order lowers it. All this is at 0 K, for perfectly ordered crystals, without zero-point energy, spin–orbit coupling or a Hubbard U. VASP gives the energies, forces and stresses, and our own optimiser moves the atoms and the cell, with the stress corrected for the finite cutoff.", "caveats": ["Spin–orbit coupling, which is left out, may narrow this gap. In our tests on 207 iodides, pooled over methods from PBE and r²SCAN to hybrids and G₀W₀, it took 0.2 eV off the gap in the median, and up to 0.5."]}, "values": {"volume_Å3_per_atom": 39.79, "density_g_per_cm3": 4.46, "formation_energy_eV_per_atom": -0.661, "band_gap_eV": 2.14, "least_direct_gap_eV": 2.14, "magnetic_order": "none"}, "structure": {"cell": {"a": 11.678, "b": 14.514, "c": 5.635}, "sites": [["Cs", "4c", 0, 0.1944, 0.25], ["Cu", "8e", 0.3392, 0, 0], ["I", "4c", 0, 0.604, 0.25], ["I", "8g", 0.2201, 0.8793, 0.25]], "relaxed_in": "BEEF-vdW", "starting_structure": "a measured one from the Crystallography Open Database", "before_relaxation": {"space_group": "Cmcm", "cell": {"a": 10.548, "b": 13.172, "c": 6.097}, "sites": [["Cs", "4c", 0, 0.1722, 0.25], ["Cu", "8e", 0.351, 0, 0], ["I", "4c", 0, 0.6204, 0.25], ["I", "8g", 0.217, 0.881, 0.25]]}}, "measured": ["Measured at an unlisted temperature: a = 10.548 Å, b = 13.172 Å and c = 6.097 Å (Jiang et al., RSC Advances, 2023; COD 7246302). The relaxed volume is 12.8% larger. In the measured cell, the relaxed fractional coordinates put every atom within 0.30 Å of its measured place."], "notes_on_the_results": {"notes": ["Relaxed CsCu₂I₃: space group Cmcm, 12 atoms in the primitive cell, 39.79 Å³ per atom, 4.46 g/cm³", "Neighbours: Cs has 8 I (4 at 3.96, 2 at 4.06 and 2 at 4.23 Å). Cu has 4 I (2 at 2.64 and 2 at 2.79 Å) and 2 Cu at 2.82 Å [CuI₄ tetrahedron, angles 95 to 117°]. I1 has 4 Cu at 2.79 Å and 2 Cs at 4.06 Å. I2 has 2 Cu at 2.64 Å (64° apart) and 3 Cs (2 at 3.96 and 1 at 4.23 Å).", "DFT ends in this structure from the starting structure.", "Formation energy: −0.661 eV per atom, from bcc Cs (space group Im-3m), fcc Cu (space group Fm-3m) and solid I₂ (space group Cmce).", "Magnetism: no moments survive from a start with parallel spins.", "Band gap (BEEF-vdW): 2.14 eV, direct, at Γ. Spin–orbit coupling, which is left out, may narrow this gap. In our tests on 207 iodides, pooled over methods from PBE and r²SCAN to hybrids and G₀W₀, it took 0.2 eV off the gap in the median, and up to 0.5."]}, "run_times": {"this_calculation": ["VASP, BEEF-vdW single point, 2 runs (12 atoms, 16 k-points, spin-polarised, light settings): 65 to 80 s each on 16 vCPUs.", "The learned potential PET-OMat, finite-difference Hessian to precondition DFT's relaxation, 6 runs (12 atoms): 8 to 10 s each on 4 vCPUs (Intel Xeon), summing to 52 s.", "VASP, BEEF-vdW relaxation, 6 runs (12 atoms): from 3.1 min (8 k-points, 3 steps) to 8.5 min (8 k-points, 10 steps) on 16 vCPUs, summing to 39 min.", "VASP, BEEF-vdW single point with band energies (12 atoms, 24 k-points, bands at 52 k-points): 3.3 min on 16 vCPUs (AMD EPYC).", "Together these used 12 vCPU-hours."]}}